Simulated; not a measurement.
{"formula": "Y5Sb4S", "space_group": "I4/m", "property": "surface energy and work function", "of": {"face": "(1 1 0)", "terminations": ["Sb, with Y at 0.11 Å beneath it as cut", "YSb, with YSb at 1.46 Å beneath it as cut"]}, "method": {"name": "r²SCAN+rVV10 on a slab", "program": "dft", "known_error": "In our r²SCAN tests, work functions were 0.2 eV too low on average and up to 0.7 (37 faces of 16 crystals), and five elements' mean surface energies within 21% of measurement; compounds' are untested."}, "notes": ["The surface stress is rough: in our test on one face of a metal, it went from 0.8 to 1.9 N/m with the mesh and the thickness.", "The cut breaks 12.1 Y–Sb (3.02 to 3.09 Å) and 2.4 Y–S (2.92 Å) bonds per nm², for the two new faces together.", "The slab's two sides differ, so its energy and stress are their means, and any pair of numbers is in the order of the terminations.", "The slab is bare and stoichiometric. A learned potential (PET-OMat) chose its cut and starting positions, from which r²SCAN+rVV10 relaxed it, with its middle held. A reconstruction may have been missed, and no other thickness was tried.", "The values leave out spin–orbit coupling."], "structure": {"cell": {"a": 9.569, "c": 6.084}, "sites": [["Y", "2a", 0, 0, 0], ["Y", "8h", 0.2115, 0.4015, 0], ["Sb", "8h", 0.0954, 0.6989, 0], ["S", "2b", 0, 0, 0.5]], "relaxed_in": "r²SCAN+rVV10", "starting_structure": "a calculated one from the Alexandria database", "slab": {"atoms": 20, "thickness_A": 13.5, "surface_cell": {"a": 6.08, "b": 7.42, "gamma": 65.8}}}, "values": {"mean_surface_energy_J_per_m2": 1.02, "work_function_eV": [3.63, 3.82], "mean_tensile_surface_stress_averaged_over_directions_N_per_m": 1.0, "outer_atoms_move_out_from_slab_middle_A": [{"Sb": 0.23}, {"Sb": 0.16, "Y": -0.23}]}, "ground_state": {"method": "r²SCAN+rVV10", "program": "dft", "energy_above_hull_meV_per_atom": 23, "magnetic_order": "none"}, "notes_on_the_results": {"notes": ["Another cut of this face gives 1.09 J/m²."]}, "run_times": {"this_property": ["The learned potential PET-OMat, first guess at the structure, which DFT may not use (10 atoms): 16 s on 4 vCPUs (Intel Xeon).", "The learned potential PET-OMat, screening and relaxations of candidate slabs, 3 runs (at most 112 atoms): from 41 s (1 face) to 4.9 min (14 faces) on 16 vCPUs (AMD EPYC), summing to 6.8 min.", "r²SCAN+rVV10 relaxation in a fixed cell, 5 runs (cell with vacuum): from 29 s (40 atoms, 16 k-points, 5 steps) to 2.3 min (60 atoms, 12 k-points, 4 steps) on 16 vCPUs, summing to 6.0 min.", "r²SCAN+rVV10 single point (40 atoms, 36 k-points, cell with vacuum): 4 s on one H100 GPU.", "r²SCAN+rVV10 single point, 8 runs: from 30 s (20 atoms, 81 k-points, cell with vacuum) to 2.7 min (60 atoms, 27 k-points, cell with vacuum) on 16 vCPUs (Intel Xeon), summing to 9.4 min.", "Together these used 6.0 vCPU-hours and 4 s of an H100.", "These runs were for 5 cuts of its faces together."]}}